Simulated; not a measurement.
{"formula": "C15H12AgF3N4O3S", "space_group": "P-1", "property": "refractive index and optical absorption", "method": {"name": "r²SCAN+rVV10 by independent particles, moved to HSE06's gap, without excitons, local fields, phonons or spin–orbit coupling", "program": "dft", "known_error": "In our tests on 54 crystals with direct gaps over 1.2 eV, it missed the refractive index measured below the gap by 3% on average, while Abbe numbers were about a quarter too high, and absorption near the edge was often only half the measured."}, "notes": ["Local fields would lower the index and the absorption most for light polarised perpendicular to its chains.", "The onsets share the error of HSE06's gap. In our tests on 80 compounds of Cu or Ag, HSE06 missed the measured gap by 0.35 eV on average, and was usually too narrow.", "Coordinates of k are in the reciprocal axes of the conventional cell.", "The remaining notes are on the crystal's structure and ground state.", "r²SCAN+rVV10 puts Cu's and Ag's filled d levels too high, so such a compound's gap is typically 0.6 to 1.1 eV too narrow, and can close."], "caution": "The crystal's structure or ground state is in some doubt; see the notes after the results.", "structure": {"cell": {"a": 9.538, "b": 9.635, "c": 10.759, "alpha": 110.38, "beta": 110.33, "gamma": 91.51}, "sites": [["Ag", "2i", 0.145, 0.2696, 0.0117], ["C", "2i", 0.084, 0.942, 0.3105], ["C", "2i", 0.1065, 0.1838, 0.4995], ["C", "2i", 0.1471, 0.0406, 0.4555], ["C", "2i", 0.1656, 0.2769, 0.6427], ["C", "2i", 0.2206, 0.555, 0.4035], ["C", "2i", 0.2478, 0.9938, 0.558], ["C", "2i", 0.2544, 0.8916, 0.9874], ["C", "2i", 0.2389, 0.5855, 0.2912], ["C", "2i", 0.2666, 0.2309, 0.746], ["C", "2i", 0.3071, 0.0878, 0.7006], ["C", "2i", 0.3376, 0.6032, 0.5361], ["C", "2i", 0.3755, 0.6685, 0.3153], ["C", "2i", 0.4027, 0.2735, 0.3075], ["C", "2i", 0.4748, 0.6845, 0.5594], ["C", "2i", 0.4924, 0.7176, 0.4479], ["O", "2i", 0.1361, 0.6779, 0.7316], ["O", "2i", 0.1906, 0.6083, 0.9393], ["O", "2i", 0.3992, 0.6845, 0.8833], ["N", "2i", 0.0324, 0.8596, 0.1917], ["N", "2i", 0.1264, 0.5276, 0.155], ["N", "2i", 0.3009, 0.2409, 0.1995], ["N", "2i", 0.3191, 0.3206, 0.8896], ["H", "2i", 0.0282, 0.2202, 0.4209], ["H", "2i", 0.0199, 0.5036, 0.1505], ["H", "2i", 0.1152, 0.49, 0.3844], ["H", "2i", 0.1315, 0.5851, 0.0931], ["H", "2i", 0.1333, 0.3869, 0.6759], ["H", "2i", 0.278, 0.8831, 0.5243], ["H", "2i", 0.3249, 0.5789, 0.6227], ["H", "2i", 0.3089, 0.4304, 0.9133], ["H", "2i", 0.3843, 0.0506, 0.7788], ["H", "2i", 0.3884, 0.6932, 0.2285], ["H", "2i", 0.402, 0.2191, 0.5336], ["H", "2i", 0.4169, 0.303, 0.9555], ["S", "2i", 0.2438, 0.6954, 0.8715], ["F", "2i", 0.1159, 0.9247, 0.97], ["F", "2i", 0.3295, 0.9126, 0.1249], ["F", "2i", 0.3282, 0.9849, 0.9547]], "relaxed_in": "r²SCAN+rVV10", "starting_structure": "a measured one from the Crystallography Open Database"}, "values": {"refractive_index_at_long_wavelengths": 1.78, "electronic_permittivity": 3.16, "refractive_index_at_589_nm": 1.84, "refractive_index_at_589_nm_by_polarisation": {"at 44° from a": 1.64, "at 40° from b": 1.67, "at 42° from c": 2.17}, "birefringence_at_long_wavelengths": 0.432, "birefringence_at_589_nm": 0.527, "abbe_number": 15, "onset_of_direct_absorption_at_1_per_μm_eV": 4.01, "onset_above_band_gap_eV": 0.04, "onset_of_direct_absorption_at_10_per_μm_eV": 4.04, "direct_absorption_at_589_nm_per_μm": 0, "efficiency_of_an_ideal_solar_cell_0.5_μm_thick_by_direct_absorption_percent": 0.0}, "ground_state": {"method": "r²SCAN+rVV10", "program": "dft", "energy_above_hull_meV_per_atom": 295, "magnetic_order": "none"}, "notes_on_the_results": {"notes": ["Every transition is moved up by 0.83 eV, which makes the least direct gap 4.01 eV, as in HSE06. The band gap in HSE06 is 3.97 eV, and without phonons nothing is absorbed between the two.", "The transition across r²SCAN+rVV10's least direct gap, at a point near k = (0.36, 0.11, −0.54), is weak: its Kane energy 2|p|²/m is 0.59 eV, as a mean over polarisations. The first transition at that point whose mean Kane energy is 1 eV or more lies 0.24 eV higher. But absorption is strong just above that gap, so the transition across the least direct gap doesn't describe the edge.", "Some polarisation reaches 1 per μm at 4.01 eV, and at 4.22 eV all of them do, a spread of 0.21 eV. The first polarisation lies at 45° from c and the last at 29° from b, 90° apart.", "Up to 11 eV, the mean ε₂, smoothed by 0.1 eV, has 5 peaks, of which the lowest in energy and the most prominent are 7.1 at 4.3 eV, 2.8 at 6.0 eV, 1.5 at 6.7 eV and 2.0 at 9.6 eV.", "The remaining notes are on the crystal's structure and ground state.", "The crystal's relaxation moved far from the starting structure.", "Its volume ends 9% smaller than in the measured structure from which it began. The calculation leaves out thermal and zero-point expansion."]}, "run_times": {"this_property": ["HSE06 single point with band energies (78 atoms, 8 k-points, bands at 6 k-points): 80 s on 32 vCPUs (Intel Xeon).", "r²SCAN+rVV10 single point with independent-particle optics (78 atoms, 3×3×3 k-mesh, 355 bands, k·p interpolation between the k-points): 50 s on 16 vCPUs (AMD EPYC).", "r²SCAN+rVV10 single point with independent-particle optics (78 atoms, 3×3×3 k-mesh, 1 k-point for the optics, 112 empty bands): 44 s on 16 vCPUs (AMD EPYC).", "Together these used 68 vCPU-minutes."]}}